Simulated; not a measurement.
{"formula": "MnCo2GaC", "space_group": "P4/mmm", "property": "optical response and colour of a metal", "method": {"name": "r²SCAN", "program": "dft", "known_error": "In our tests on 21 metals, its reflectance near 633 nm missed the measured one by 4 percentage points in the median, but by 19 to 28 in copper, TiN and AuAl₂, and in an earlier test by 38 in VN."}, "notes": ["The spectrum is that of independent particles, without local fields or spin–orbit coupling. The free electrons' damping isn't calculated, but taken as 0.1 eV. The transitions between bands are smeared by 0.1 eV, and their lifetimes, which would smooth peaks and dips, are left out.", "A reflectance is a flat surface's at normal incidence, and the colour is that of its mirror reflection in daylight. They and ε are means over polarisations. The film is free-standing and has that mean ε, and the sunlight is AM1.5G. The sphere is far smaller than the wavelength, and a value for a range is a mean over photon energy.", "These are the figures of the magnetic order that is given, and can change much with that order. The plasma energy and colour can be far off if the moments are false. Its magnetic order, with its orbitals, has less symmetry than the structure, and so adds to any difference between polarisations. Domains, or warmth, would average that part out.", "The lowest plasmon is taken as the first energy at which ε₁ rises through zero with an ε₂ under 2, or under 5 if that zero is sharp. The strongest peak of energy loss can lie far higher. Over 8 eV ε₁ often grazes zero, so the plasmon can be many eV wide, and another zero could have counted. Its energy hasn't been tested against measurement.", "The remaining notes are on the crystal's structure and ground state.", "r²SCAN puts the magnetic metals Cr, Fe and Co too low in energy beside many of their compounds, so one that has been made can seem unstable, most of all where that element is among its competing phases.", "r²SCAN can give a metal moments that are too large, or that the real one lacks, and can choose the wrong order."], "caution": "The crystal's structure or ground state is in some doubt; see the notes after the results.", "values": {"unscreened_plasma_energy_of_free_electrons_eV": 1.94, "polarisation_of_plasmon_and_onset": "along c", "lowest_plasmon_eV": 16.93, "interband_onset_eV": null, "reflectance_percent": {"450 nm": 42, "550 nm": 47, "633 nm": 48, "650 nm": 48}, "permittivity_at_633_nm": {"ε1": 7.3, "ε2": 19}, "interband_ε2": {"0.5 eV": 45, "0.75 eV": 32, "1 eV": 25, "1.25 eV": 23, "1.5 eV": 19, "2 eV": 18, "3 eV": 14, "5 eV": 12}, "colour_CIELAB": {"L*": 74, "a*": -2, "b*": 5, "C*": 6}, "sunlight_absorbed_by_an_opaque_piece_percent": 51, "daylight_through_a_10_nm_film_percent": 25, "width_of_hyperbolic_range_eV": null, "absorption_of_a_small_sphere_in_water_um2_per_um3": {"400 to 700 nm": 13, "700 to 1350 nm": 5.0}, "mean_interband_ε2_from_800_to_2500_nm": 27}, "structure": {"cell": {"a": 3.795, "c": 3.848}, "sites": [["Mn", "1a", 0, 0, 0], ["Co", "2e", 0, 0.5, 0.5], ["Ga", "1c", 0.5, 0.5, 0], ["C", "1b", 0, 0, 0.5]], "relaxed_in": "r²SCAN", "starting_structure": "a calculated one from the Alexandria database"}, "ground_state": {"method": "r²SCAN", "program": "dft", "energy_above_hull_meV_per_atom": 160, "magnetic_order": "antiferromagnetic"}, "notes_on_the_results": {"notes": ["The free electrons' plasma energy is 1.94 eV (1.7 across c and 2.4 along c). The plasmon is given for light polarised along c, where the crystal conducts best. That polarisation's ε₁ first rises through zero at 0.61 eV, but with an ε₂ of 30 that is too damped to count as a plasmon. The lowest zero that is sharp, or has little loss, is the plasmon at 16.93 eV.", "For light polarised along c, the ε₂ of the transitions between bands is already over 1 at 0.3 eV, the lowest energy that is looked at, so no onset is given. A clear window, in which it stays under 1 just above the plasmon, is looked for only where the plasmon lies under 5 eV.", "At 633 nm, depending on the polarisation, the reflectance runs from 47 to 50%, a contrast of 3 points.", "The absorption of a small sphere of it in water has no strong, clear peak between 0.5 and 5 eV, but rises to 41 μm² per μm³ by 5 eV. The sphere's plasmon needs ε₁ near −3.5 and a small ε₂.", "From 4.79 eV to 5.36 eV, ε₁ is negative for one polarisation and positive for another, and that is the widest of several such stretches. But to count as hyperbolic it has to be larger in size than ε₂ in both, and no such range is 0.05 eV wide. Within that stretch it comes nearest at 5.25 eV, where ε is −0.86 + 12i across c and 0.95 + 13i along c.", "The order of its spins splits polarisations that the structure makes alike, so its contrast between polarisations and any hyperbolic range may owe something to that order, and aren't given as values.", "The remaining notes are on the crystal's structure and ground state.", "In its magnetic order, a distortion strains the crystal by up to 2.3%, which is averaged out in the structure that is given."]}, "run_times": {"this_property": ["r²SCAN single point with independent-particle optics (10 atoms, 800 k-points, 400-point k-mesh for the optics, 134 bands, k·p interpolation between the k-points, spin-polarised): 87 s on 16 vCPUs (Intel Xeon)."]}}